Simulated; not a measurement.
{"formula": "Tl2BaI4", "space_group": "Cmmm", "property": "relaxed structure and formation energy", "method": {"name": "r²SCAN+rVV10", "program": "our DFT code"}, "notes": ["A learned potential took the relaxation's first steps, and DFT finished it. No distortion of lower symmetry was looked for, except any that an order of spins or orbitals brings, so the crystal may be unstable against one.", "The values with spin–orbit coupling rest on a further run, with no atom moved. All the others leave it out. In our tests on six compounds, our DFT code and VASP differed by 0.01 eV per atom on average in the coupling's effect on the formation energy.", "The hull is built from a list of measured and predicted phases of these elements, in the same method. Most of those were relaxed by a learned potential and then loosely by DFT, which in a few left the potential's cell as it was.", "Without spin–orbit coupling, which lowers free atoms of Tl, Pb, Bi and Po, the cohesive energy is too high.", "A label such as I1 counts that element's sites, in the structure's order.", "Our list of phases has no other structure of this formula, so none was compared.", "Without spin–orbit coupling, the gap in r²SCAN+rVV10 of a halide of Tl or Pb is typically about 10% too narrow.", "With spin–orbit coupling a gap in r²SCAN+rVV10 is usually too narrow, so it needn't be nearer the real one than the gap without."], "values": {"formation_energy_eV_per_atom": -1.247, "energy_above_hull_meV_per_atom": 65, "cohesive_energy_eV_per_atom": 3.07, "band_gap_eV": 2.31, "gap_is_direct": false, "least_direct_gap_eV": 2.48, "density_g_per_cm3": 5.27, "volume_Å3_per_atom": 47.47, "magnetic_order": "none", "formation_energy_with_spin_orbit_eV_per_atom": -1.193, "band_gap_with_spin_orbit_eV": 1.88, "least_direct_gap_with_spin_orbit_eV": 2.06, "dimensions_of_bonding": 3, "is_polar": false, "nearest_neighbours_Å": {"Ba–I": 3.44, "Tl–I": 3.47}, "neighbours": {"Tl": "6 I at 3.47 Å [TlI₆ octahedron, angles 86 to 94°]", "Ba": "6 I (2 at 3.44 and 4 at 3.45 Å) [BaI₆ octahedron, angles 85 to 95°]", "I1": "2 Ba at 3.45 Å and 2 Tl at 3.47 Å", "I2": "1 Ba at 3.44 Å and 4 Tl at 3.47 Å"}, "lowest_mixture_of_other_formulas": [{"formula": "TlI", "space_group": "Cmcm", "share_of_atoms": 0.571, "formation_energy_eV_per_atom": -0.724, "structure_is_from": "the Materials Project"}, {"formula": "BaI2", "space_group": "Pnma", "share_of_atoms": 0.429, "formation_energy_eV_per_atom": -2.096, "structure_is_from": "the Materials Project"}], "energy_above_that_mixture_meV_per_atom": 65}, "structure": {"cell": {"a": 9.439, "b": 13.87, "c": 5.076}, "sites": [["Tl", "4e", 0.25, 0.25, 0], ["Ba", "2c", 0.5, 0, 0.5], ["I", "4g", 0.2521, 0, 0], ["I", "4j", 0, 0.2518, 0.5]], "relaxed_in": "r²SCAN+rVV10", "before_relaxation": {"source": "a calculated one, made by putting other elements into a structure from the Materials Project or the Crystallography Open Database and relaxing it with the learned potential PET-OMat", "space_group": "Cmmm", "cell": {"a": 10.212, "b": 14.292, "c": 5.069}, "sites": [["Tl", "4e", 0.25, 0.25, 0], ["Ba", "2c", 0.5, 0, 0.5], ["I", "4g", 0.2673, 0, 0], ["I", "4j", 0, 0.2578, 0.5]]}}, "notes_on_the_results": {"notes": ["Through its 6 I, Tl shares edges with 4 Tl and 4 Ba, and corners with 6 Tl (Tl–I–Tl 179°). Through its 6 I, Ba shares edges with 8 Tl and 2 Ba.", "The formation energy is relative to hcp Tl, bcc Ba and solid I₂.", "No moments survive from a start with parallel spins.", "The band gap is indirect, from the zone-boundary point k = (0, 1, 0.5) to Γ. The least direct gap lies at Γ. Here k is in the reciprocal axes of the conventional cell."], "on_the_method": {"known_error": "On compounds with a large volume per atom in our tests, it missed measured formation enthalpies by 0.06 eV per atom and volumes by 1.7% on average. Its competing phases and elements may have used any of our builds. Put on one zero, their energies agreed within 0.13 meV per atom in nine of ten, but about one magnetic run in fifty ended in another state."}}, "run_times": {"relaxation_and_ground_state": ["Our DFT code, r²SCAN+rVV10 single point, 2 runs (7 atoms): 4 s (24 k-points) and 15 s (32 k-points, spin-polarised) on 4 vCPUs.", "Our DFT code, r²SCAN+rVV10 relaxation (7 atoms, 32 k-points, 7 steps): 13 s on 4 vCPUs (Intel Xeon).", "Our DFT code, r²SCAN+rVV10 relaxation (7 atoms, 120 k-points, 5 steps): 9 s on 16 vCPUs (Intel Xeon).", "Our DFT code, r²SCAN+rVV10 single point with band energies, 2 runs (7 atoms, 32 k-points): 10 s (bands at 22 k-points) and 19 s (bands at 59 k-points) on 4 vCPUs (AMD EPYC).", "Our DFT code, r²SCAN+rVV10+SOC single point with band energies, 2 runs (7 atoms, 24 k-points): 9 s (bands at 8 k-points) and 14 s (with a search for the band edges over many further k-points) on 16 vCPUs (Intel Xeon).", "Together these used 13 vCPU-minutes."]}}